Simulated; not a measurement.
{"formula": "Ba2CeO4", "space_group": "I4/mmm", "property": "band gap", "method": {"name": "HSE06, without phonons or spin–orbit coupling, but for the values that name the coupling", "program": "dft", "known_error": "In our three tests on gaps that end in an empty f level, HSE06 without spin–orbit coupling lay 0 to 1.1 eV above the measured optical gap."}, "notes": ["HSE06's band edges were sought on its k-mesh, at points where the ground state's bands lie at or near their edges, and where its own levels pointed to a narrower gap. So a place that symmetry doesn't fix is usually taken from those bands, and is only rough.", "The change that spin–orbit coupling makes to the gap is from HSE06 made self-consistent with it.", "Coordinates of k are in the reciprocal axes of the conventional cell."], "structure": {"cell": {"a": 4.444, "c": 13.485}, "sites": [["Ba", "4e", 0, 0, 0.353], ["Ce", "2a", 0, 0, 0], ["O", "4c", 0, 0.5, 0], ["O", "4e", 0, 0, 0.1667]], "relaxed_in": "r²SCAN", "starting_structure": "a calculated one from the Alexandria database"}, "values": {"band_gap_eV": 4.37, "gap_type": "indirect", "valence_top_at": "near k = (0.17, 0, 1)", "conduction_bottom_at": "zone-boundary point k = (0.5, 0.5, 0)", "least_direct_gap_eV": 4.45, "least_direct_gap_at": "zone-boundary point k = (0.5, 0.5, 0.5)", "band_gap_with_spin_orbit_eV": 4.12, "valence_top_with_spin_orbit_at": "zone-boundary point k = (0, 0, 1)", "least_direct_gap_with_spin_orbit_eV": 4.29}, "ground_state": {"method": "r²SCAN", "program": "dft", "energy_above_hull_meV_per_atom": 26, "band_gap_eV": 2.75, "magnetic_order": "none"}, "notes_on_the_results": {"notes": ["The remaining notes are on the crystal's structure and ground state.", "The crystal lies 26 meV per atom above another structure of this formula, one built by analogy with a form of Sr₂CeO₄, in space group Pbam."]}, "run_times": {"this_property": ["HSE06 single point with band energies (7 atoms, 75 k-points, bands at 5 k-points): 44 s on 16 vCPUs (Intel Xeon).", "r²SCAN+SOC single point with band energies (7 atoms, 75 k-points, with a search for the band edges over many further k-points): 11 s on 16 vCPUs (Intel Xeon).", "HSE06+SOC single point with band energies (7 atoms, 75 k-points, bands at 4 k-points): 99 s on 16 vCPUs (AMD EPYC).", "Together these used 41 vCPU-minutes."]}}